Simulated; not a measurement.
{"step": "CHCCHCHCHCCH* + O* → CHCCHCHCHCC* + OH*", "face": "Rh(100)", "about": "Part of a network of reactions for the thermal atomic layer deposition of Rh on itself. The slab was cut from the crystal at rev-vdW-DF2's lattice (a = 3.811 Å), and is 7.6 Å thick, with its lowest 60% of atoms held. In rev-vdW-DF2 its surface energy is 14% above that of the lowest face that was tried, (111). In rev-vdW-DF2's tests of this slab with Cl, CO and an adatom, a finer k-mesh than the energies' moved an energy of adsorption by up to 0.01 eV (0.6%), a wider cell (where the site was the same) by 0.007 eV (0.4%), and more held layers by 0.02 eV (1.1%), where the percentages are of those energies' mean size.", "method": "Plane-wave PAW DFT in our DFT code. rev-vdW-DF2 made the structures and vibrations, from starts that learned potentials proposed, and r²SCAN+rVV10, optB88-vdW and RPBE are single points on those structures. optB88-vdW is close kin to rev-vdW-DF2, so their agreement shows little, and RPBE has no dispersion, so it binds large fragments too weakly. A star marks what is adsorbed. Each fragment is alone in its cell on a clean face, where a film that grows is crowded and rough. Energies are electronic, with no zero-point energy unless they say so. The slab is Rh80, with its lowest 48 atoms held, in a cell of 1.16 nm² by 25 Å, with a dipole correction. Its k-mesh is 2×2 shifted for structures and 3×3 for energies, which are extrapolated from a Gaussian smearing of 0.2 eV. Each energy had a search for lower electronic states. rev-vdW-DF2's also tested for a magnet, and the other methods have spin only where it found one. Wavenumbers are with the slab held still, so by the reduced mass the stretch of a bond to one of its atoms is too low, by up to about half where that atom is much the lighter. Reactants and products are each at their lowest found, and apart, from runs that aren't among those timed here. Atoms count as bonded within 1.22 times the sum of their covalent radii plus 0.1 Å, and hollows of different stacking aren't told apart.", "search": "The learned potential PET-MAD began 18 scans and 40 guesses with the bonds half made, and refined the lowest, which it also tried at 24 other places. Another learned potential climbed from 32 copies of the lowest tops. DFT tried 1 of the lowest paths, and a lower one may exist. Moves between sites and conformers are taken to be faster than the step. One calculator jumped between all these structures, which is the likely cause of any warning on its trajectory's energy.", "known_errors": ["Against 15 barriers of small molecules on Ru, Rh, Ir and NiAl, derived from measurements (three are those of functionals that match molecular beams, one of them RPBE), the mean absolute error was 0.41 eV (46% of the mean size) in rev-vdW-DF2, 0.50 (55%) in r²SCAN+rVV10, 0.35 (39%) in optB88-vdW and 0.16 (18%) in RPBE. On average rev-vdW-DF2 put the 7 from the gas 0.56 eV (77%) too low, the 5 splittings on the surface 0.29 eV (31%) too low and the 3 recombinations 0.28 eV (22%) too high. In rev-vdW-DF2, 29 differences between them of over 0.2 eV (0.87 on average) were 58% off, and 86% had the right sign. So rev-vdW-DF2 missed our pass mark (0.2 eV and 25%, with differences under 50% off and 85% right in sign). RPBE met it. Trends between faces are barely tested. No measured case had a halogen, a precursor or a large ligand, or was on Mo or a silicide.", "A random 162 steps were searched again on PET-MAD alone, about three times as hard and from another seed. In rev-vdW-DF2 its top was over 0.1 eV lower (about 14% of a typical barrier) in 24, and that much higher in 11. Only 10 of the lower ones were converged saddles that lead to the products, and those were at most 0.5 eV lower.", "As a test of the program alone, VASP made r²SCAN+rVV10 single points on the same structures for 1099 steps of smaller fragments without spin. Its barriers differed from our DFT code's by a mean 0.004 eV (0.6% of their mean size), and by at most 0.03."], "outcome": "The top is a saddle that was converged on DFT's forces, with a negative curvature along its mode. DFT relaxations from its two sides gave the structures before and after it. Those could stop at 0.05 eV/Å, so either may be a shelf and no true minimum.", "top_above_the_reactants_eV": {"rev-vdW-DF2": 1.34, "r²SCAN+rVV10": 1.45, "optB88-vdW": 1.37, "RPBE": 1.36, "range": "0.11 eV, 8% of their mean size (0.11 eV without RPBE)"}, "reaction_energy_eV": {"rev-vdW-DF2": 0.21, "r²SCAN+rVV10": 0.16, "optB88-vdW": 0.24, "RPBE": 0.13, "range": "0.11 eV, 59% of their mean size (0.08 eV without RPBE)", "signs": "agree"}, "rates": {"about": "By transition-state theory, at kT/h over the highest in free energy of the top and the two sides, with no tunnelling, diffusion or count of equivalent paths. Where two fragments meet, a constant is per site, and is to be multiplied by both coverages. The adsorbate's atoms vibrate harmonically on a rigid slab, with imaginary modes and those under 50 cm⁻¹ raised to that, which understates the entropy of what is loosely bound.", "°C": [200, 300, 400], "forward": {"rev-vdW-DF2_zero_point_change_to_the_top_eV": -0.13, "rev-vdW-DF2_prefactor_over_the_top_at_300_°C_per_s": "5.0e+12", "log10_rate_constant_per_s": {"rev-vdW-DF2": [-0.2, 2.1, 3.7], "r²SCAN+rVV10": [-1.3, 1.1, 2.9], "optB88-vdW": [-0.6, 1.8, 3.4], "RPBE": [-0.4, 1.9, 3.5], "range": [1.1, 1.0, 0.8], "range_without_RPBE": [1.1, 1.0, 0.8]}}, "backward": {"rev-vdW-DF2_zero_point_change_to_the_top_eV": -0.16, "rev-vdW-DF2_prefactor_over_the_top_at_300_°C_per_s": "3.4e+12", "log10_rate_constant_per_s": {"rev-vdW-DF2": [2.2, 4.0, 5.3], "r²SCAN+rVV10": [0.5, 2.6, 4.1], "optB88-vdW": [2.0, 3.9, 5.2], "RPBE": [1.1, 3.1, 4.6], "range": [1.7, 1.4, 1.2], "range_without_RPBE": [1.7, 1.4, 1.2]}}}, "in_rev-vdW-DF2": {"apart": {"CHCCHCHCHCCH*": "C to 2 Rh (×4); C to 1 Rh (×3)", "O*": "O to 4 Rh", "CHCCHCHCHCC*": "C to 4 Rh; C to 2 Rh (×3); C to 1 Rh (×3)", "OH*": "O to 2 Rh"}, "along_the_path": {"before": {"eV_against_the_top_on_the_structures_mesh": -1.22, "parting_C11–H12_Å": 1.1, "forming_H12–O13_Å": 2.97, "bonded": "C to 2 Rh (×4); C to 1 Rh (×3); O to 2 Rh"}, "top": {"eV_against_the_top_on_the_structures_mesh": 0.0, "parting_C11–H12_Å": 1.37, "forming_H12–O13_Å": 1.36, "bonded": "C to 2 Rh (×4); C to 1 Rh (×3); O to 2 Rh"}, "after": {"eV_against_the_top_on_the_structures_mesh": -1.16, "parting_C11–H12_Å": 2.91, "forming_H12–O13_Å": 0.98, "bonded": "C to 2 Rh (×3); C to 1 Rh (×3); C to 4 Rh; O to 2 Rh"}}, "at_the_top": {"bonds_to_the_slab_Å": {"C1–Rh(s)": [2.07, 2.08], "C3–Rh(s)": [2.02, 2.08], "C4–Rh(s)": [2.19], "C6–Rh(s)": [2.37], "C8–Rh(s)": [2.15], "C10–Rh(s)": [2.06, 2.14], "C11–Rh(s)": [2.0, 2.01], "O13–Rh(s)": [1.99, 2.0]}, "own_bonds_Å": {"C1–C3": 1.43, "C3–C4": 1.43, "C4–C6": 1.46, "C6–C8": 1.47, "C8–C10": 1.44, "C10–C11": 1.42, "C11–H12": 1.37}, "bader_charge_e": -1.34, "bader_charges_e": {"C1": -0.21, "C3": -0.2, "C4": -0.05, "C6": -0.07, "C8": -0.05, "C10": -0.19, "C11": -0.39, "O13": -0.85}, "work_function_eV": {"clean": 5.37, "with_it": 4.84}, "d_band_centre_of_the_bonded_atoms_when_clean_eV": -1.69, "largest_move_of_a_slab_atom_Å": 0.15, "wavenumbers_cm-1": "1717i 144 186 264 315 322 346 347 401 416 425 436 456 469 487 511 572 599 681 699 786 810 843 896 928 963 1024 1037 1129 1199 1227 1269 1331 1367 1393 2959 3015 3018 3043", "structure_Å": "C1 0.00 0.00 1.52; H2 0.00 0.55 2.48; C3 -0.02 -1.42 1.49; C4 -0.78 -2.47 2.09; H5 -1.64 -2.22 2.73; C6 -0.33 -3.86 2.13; H7 -0.93 -4.52 2.76; C8 1.10 -4.20 2.10; H9 1.42 -5.03 2.74; C10 2.10 -3.37 1.49; C11 3.51 -3.36 1.35; H12 4.84 -3.35 1.69; O13 6.19 -3.35 1.47; Rh(s) 1.33 0.69 0.09; Rh(s) -1.32 0.69 0.08; Rh(s) 1.39 -1.98 0.15; Rh(s) -1.40 -2.01 0.04; Rh(s) -1.29 -4.67 0.12; Rh(s) 1.34 -4.76 0.04; Rh(s) 4.00 -4.78 0.02; Rh(s) 4.00 -1.92 0.04; Rh(s) 6.71 -4.71 0.12; Rh(s) 6.71 -1.98 0.10"}}, "run_times": ["a search for a fragment's poses with the learned potential PET-MAD (92 atoms): 937 s on 16 vCPUs (AMD EPYC).", "a search for a step's saddles with the learned potential PET-MAD (93 atoms): 2,067 s on 16 vCPUs (AMD EPYC).", "rev-vdW-DF2 search for a saddle and its ends in our DFT code, with the learned potential PET-MAD choosing the steps (93 atoms): 587 s on 16 vCPUs (AMD EPYC).", "rev-vdW-DF2 relaxation of a slab in our DFT code (80 atoms): 67 s on 16 vCPUs (Intel Xeon).", "rev-vdW-DF2 single point on a slab in our DFT code, with a search for lower electronic states, 3 runs (80 to 93 atoms): 36 to 724 s each on 16 vCPUs (AMD EPYC, Intel Xeon).", "r²SCAN+rVV10 single point on a slab in our DFT code, with a search for lower electronic states, 2 runs (80 to 93 atoms): 157 to 266 s each on 16 vCPUs (AMD EPYC, Intel Xeon).", "optB88-vdW single point on a slab in our DFT code, with a search for lower electronic states, 2 runs (80 to 93 atoms): 111 to 129 s each on 16 vCPUs (Intel Xeon).", "RPBE single point on a slab in our DFT code, with a search for lower electronic states, 2 runs (80 to 93 atoms): 147 to 153 s each on 16 vCPUs (Intel Xeon).", "searches for saddles and their ends with a learned potential, and not DFT (93 atoms): 15 s on one shared H100.", "rev-vdW-DF2 force constants of an adsorbate by finite differences in our DFT code, 3 runs (93 atoms): 551 to 1,285 s each on 16 vCPUs (AMD EPYC, Intel Xeon)."]}